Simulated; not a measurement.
{"formula": "TlCaPO4", "space_group": "P2_1/m", "property": "refractive index and optical absorption", "method": {"name": "r²SCAN+rVV10 by independent particles, moved to HSE06's gap, without excitons, local fields, phonons or spin–orbit coupling", "program": "dft", "known_error": "In our tests on 54 crystals with direct gaps over 1.2 eV, it missed the refractive index measured below the gap by 3% on average, while Abbe numbers were about a quarter too high, and absorption near the edge was often only half the measured."}, "notes": ["If p, d or f levels of Tl form a band edge, spin–orbit coupling mixes them, which can shrink the spread between polarisations.", "The onsets share the error of HSE06's gap. In our tests on 56 compounds of Tl, Pb or Bi, HSE06 without spin–orbit coupling missed the measured gap by 0.5 eV on average, and was usually too wide.", "Coordinates of k are in the reciprocal axes of the conventional cell.", "The remaining notes are on the crystal's structure and ground state.", "The gap in r²SCAN+rVV10 is typically 20 to 30% too narrow, by our tests.", "With spin–orbit coupling a gap in r²SCAN+rVV10 is usually too narrow, so it needn't be nearer the real one than the gap without."], "caution": "Some of these results are doubtful; see the notes after them.", "structure": {"cell": {"a": 5.709, "b": 5.443, "c": 7.394, "beta": 106.75}, "sites": [["Tl", "2e", 0.2164, 0.25, 0.4167], ["Ca", "2e", 0.2664, 0.25, 0.9361], ["P", "2e", 0.7332, 0.25, 0.8431], ["O", "2e", 0.8882, 0.25, 0.7038], ["O", "2e", 0.9072, 0.25, 0.0469], ["O", "4f", 0.4367, 0.5229, 0.1844]], "relaxed_in": "r²SCAN+rVV10", "starting_structure": "a calculated one from the Alexandria database"}, "values": {"refractive_index_at_long_wavelengths": 1.8, "electronic_permittivity": 3.23, "refractive_index_at_589_nm": 1.83, "refractive_index_at_589_nm_by_polarisation": {"nearly perpendicular to the bc plane": 1.82, "along b": 1.83, "at 5° from c": 1.84}, "birefringence_at_long_wavelengths": 0.02, "birefringence_at_589_nm": 0.022, "abbe_number": 37, "onset_of_direct_absorption_at_1_per_μm_eV": 5.46, "onset_above_band_gap_eV": 0.05, "onset_of_direct_absorption_at_10_per_μm_eV": 5.81, "direct_absorption_at_589_nm_per_μm": 0, "efficiency_of_an_ideal_solar_cell_0.5_μm_thick_by_direct_absorption_percent": 0.0}, "ground_state": {"method": "r²SCAN+rVV10", "program": "dft", "energy_above_hull_meV_per_atom": 55, "magnetic_order": "none"}, "notes_on_the_results": {"notes": ["Every transition is moved up by 0.84 eV, which makes the least direct gap 5.45 eV, as in HSE06. The band gap in HSE06 is 5.42 eV, and without phonons nothing is absorbed between the two.", "The transition across r²SCAN+rVV10's least direct gap, at a point near k = (0.47, 0.46, 0.03), is allowed: its Kane energy 2|p|²/m is 1.24 eV, as a mean over polarisations. That is summed over the 2 transitions within about 0.03 eV of the lowest. Another strong transition lies only 0.07 eV higher, and isn't counted.", "Some polarisation reaches 1 per μm at 5.45 eV, and at 5.77 eV all of them do, a spread of 0.32 eV. The first polarisation lies along b and the last at 4° from c, 90° apart.", "Up to 12 eV, the mean ε₂, smoothed by 0.1 eV, has peaks of 3.4 at 6.7 eV, 4.0 at 7.6 eV and 3.7 at 9.2 eV.", "Spin–orbit coupling, which is left out, narrows the least direct gap by 0.21 eV, and may move the onsets by as much."]}, "run_times": {"this_property": ["HSE06 single point with band energies (14 atoms, 24 k-points, bands at 6 k-points): 17 s on 16 vCPUs (Intel Xeon).", "r²SCAN+rVV10 single point with independent-particle optics (14 atoms, 72 k-points, 108 bands, k·p interpolation between the k-points): 62 s on 4 vCPUs (Intel Xeon).", "r²SCAN+rVV10 single point with independent-particle optics (14 atoms, 72 k-points, 1 k-point for the optics, 39 empty bands): 39 s on 4 vCPUs (Intel Xeon).", "Together these used 11 vCPU-minutes."]}}